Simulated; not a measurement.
{"series": "Core levels after adsorption of OHx on bare RuAl(110)", "what_changes": "the number of H", "about": "These values are gathered from the members' own records, and the series may have further members that aren't given here. A pair of members is compared in the methods that have both. The methods disagree on it if two put it in opposite orders, each by more than any stated margin, and it's otherwise too close to tell if one is within that margin. Signs are counted likewise. A percentage is null where the mean size is within the margin. Agreement between methods doesn't show that they're right.", "quantities": [{"quantity": "O 1s binding energy from the Fermi level, in eV", "methods_and_checks": ["Plane-wave PAW DFT in VASP 6.6.1, as the difference of total energies with and without a core hole, corrected on a surface for the hole's periodic images. Each functional takes the same structure, which r²SCAN+rVV10 in our DFT code relaxed, mostly from a learned potential's proposal. Each element's binding energies are tied to one measured line, so the functionals' agreement on their size shows little, and it's their changes between members that test them. The runs have a frozen core, and on our test molecules r²SCAN's 2p shifts of Al, Si, P and S were on average 6 to 7% larger than all-electron PySCF's, by up to 0.6 eV, and some metals' were off by as large a share or more. A small shift whose initial- and final-state parts nearly cancel can be off by a larger one. A member with unlike atoms of an element gives the sort that its note names. Unless the quantity names an element, that atom can be of another element from one member to the next, as the one that binds comes first. Outside metals each face has its own zero, its vacuum level, so a change of binding energy between faces includes that of their potentials, and spectra wouldn't show it as it stands. Members can differ in their site and coverage, and their own records have the known errors."], "members": [{"member": "O", "note": "1s of O, bonded to Al and 2 Ru of the surface; its sort is unchecked against measurements", "r²SCAN": 529.81, "RPBE": 529.9, "PBEsol": 530.11}, {"member": "OH", "note": "1s of O in OH, bonded to H, and to Al and 2 Ru of the surface; its sort is unchecked against measurements", "r²SCAN": 532.17, "RPBE": 532.12, "PBEsol": 532.28}, {"member": "H2O", "note": "1s of O in H2O, bonded to 2 H, and to Ru of the surface; its sort is unchecked against measurements", "r²SCAN": 533.57, "RPBE": 533.46, "PBEsol": 533.46}], "agreement": {"margin": 0.1, "all methods": {"on_each_member's_sign": {"agree": 3, "disagree": 0}, "on_each_pair's_order": {"agree": 3, "disagree": 0}}, "RPBE against r²SCAN": {"on_each_member's_sign": {"agree": 3, "disagree": 0}, "on_each_pair's_order": {"agree": 3, "disagree": 0}, "mean_difference": -0.0233, "mean_absolute_difference_as_percent_of_the_mean_size": 0.0, "mean_absolute_difference_in_changes_between_members_as_percent_of_their_mean_size": 5.3}, "PBEsol against r²SCAN": {"on_each_member's_sign": {"agree": 3, "disagree": 0}, "on_each_pair's_order": {"agree": 3, "disagree": 0}, "mean_difference": 0.1, "mean_absolute_difference_as_percent_of_the_mean_size": 0.0, "mean_absolute_difference_in_changes_between_members_as_percent_of_their_mean_size": 10.9}}}, {"quantity": "shift from the substrate's own line, of a surface atom that the species has changed, in eV", "methods_and_checks": ["Plane-wave PAW DFT in VASP 6.6.1, as the difference of total energies with and without a core hole, corrected on a surface for the hole's periodic images. Each functional takes the same structure, which r²SCAN+rVV10 in our DFT code relaxed, mostly from a learned potential's proposal. Each element's binding energies are tied to one measured line, so the functionals' agreement on their size shows little, and it's their changes between members that test them. The runs have a frozen core, and on our test molecules r²SCAN's 2p shifts of Al, Si, P and S were on average 6 to 7% larger than all-electron PySCF's, by up to 0.6 eV, and some metals' were off by as large a share or more. A small shift whose initial- and final-state parts nearly cancel can be off by a larger one. A member with unlike atoms of an element gives the sort that its note names. Unless the quantity names an element, that atom can be of another element from one member to the next, as the one that binds comes first. Outside metals each face has its own zero, its vacuum level, so a change of binding energy between faces includes that of their potentials, and spectra wouldn't show it as it stands. Members can differ in their site and coverage, and their own records have the known errors."], "members": [{"member": "O", "note": "3d5/2 of surface Ru bonded to 6 Al and 4 Ru, and to O of the species; its sort is unchecked against measurements", "r²SCAN": 0.38, "RPBE": 0.34, "PBEsol": 0.35}, {"member": "OH", "note": "3d5/2 of surface Ru bonded to 6 Al and 4 Ru, and to O of the species; its sort is unchecked against measurements", "r²SCAN": -0.01, "RPBE": -0.03, "PBEsol": 0.0}, {"member": "H2O", "note": "3d5/2 of surface Ru bonded to 6 Al and 4 Ru, and to O of the species; its sort is unchecked against measurements", "r²SCAN": 0.11, "RPBE": 0.09, "PBEsol": 0.11}], "agreement": {"margin": 0.1, "all methods": {"on_each_member's_sign": {"agree": 1, "disagree": 0, "too_close_to_tell": 2}, "on_each_pair's_order": {"agree": 3, "disagree": 0}}, "RPBE against r²SCAN": {"on_each_member's_sign": {"agree": 1, "disagree": 0, "too_close_to_tell": 2}, "on_each_pair's_order": {"agree": 3, "disagree": 0}, "mean_difference": -0.0267, "mean_absolute_difference_as_percent_of_the_mean_size": 16.0, "mean_absolute_difference_in_changes_between_members_as_percent_of_their_mean_size": 5.1}, "PBEsol against r²SCAN": {"on_each_member's_sign": {"agree": 2, "disagree": 0, "too_close_to_tell": 1}, "on_each_pair's_order": {"agree": 3, "disagree": 0}, "mean_difference": -0.00667, "mean_absolute_difference_as_percent_of_the_mean_size": 8.0, "mean_absolute_difference_in_changes_between_members_as_percent_of_their_mean_size": 10.3}}}]}